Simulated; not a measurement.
{"formula": "CeOsSi3", "space_group": "I4mm", "property": "plasma frequency and Fermi velocity", "method": {"name": "r²SCAN", "program": "The DFT code and BoltzTraP2 26.3.1", "known_error": "In our tests on 28 metals, its plasma frequencies missed the measured ones by 13% in the median and were mostly too high, most of all in the magnets Fe and FeSn, at 1.7 and 2.6 times the measured."}, "notes": ["BoltzTraP2 interpolated the bands from 1887 irreducible k-points. The sums over the Fermi surface are at 300 K, without spin–orbit coupling. The plasma frequency is Drude's, unscreened. All electrons are taken to have one mean free path λ, which isn't calculated. Correlations that make electrons heavier are left out.", "These are the figures of the magnetic order that is given, and can change much with that order.", "Where Ce's 4f states lie at the Fermi level, their correlation can make the real velocity and plasma frequency far lower.", "The remaining notes are on the crystal's structure and ground state.", "r²SCAN leaves the 4f electron of trivalent Ce at the Fermi level, which can make an insulator a metal. A partly filled 4f shell has several states in r²SCAN, and a calculation can end in one that is up to 0.1 eV per atom above the lowest.", "r²SCAN can give a metal moments that are too large, or that the real one lacks, and can choose the wrong order."], "caution": "The crystal's structure or ground state is in some doubt; see the notes after the results.", "structure": {"cell": {"a": 4.211, "c": 9.985}, "sites": [["Ce", "2a", 0, 0, 0], ["Os", "2a", 0, 0, 0.3391], ["Si", "2a", 0, 0, 0.5734], ["Si", "4b", 0, 0.5, 0.2314]], "relaxed_in": "r²SCAN", "starting_structure": "a calculated one from the Materials Project"}, "values": {"plasma_frequency_eV": 2.3, "rms_fermi_velocity_1e5_m_per_s": 2.47, "resistivity_times_mean_free_path_1e-16_ohm_m2": 26.8, "lowest_plasma_frequency_eV": 2.29, "highest_plasma_frequency_eV": 2.3, "resistivity_times_mean_free_path_along_best_axis_1e-16_ohm_m2": 24.4, "resistivity_times_mean_free_path_along_worst_axis_1e-16_ohm_m2": 33.6}, "ground_state": {"method": "r²SCAN", "program": "dft", "energy_above_hull_meV_per_atom": 0, "magnetic_order": "antiferromagnetic", "kind_of_order_is_decided_in_this_method": false}, "notes_on_the_results": {"notes": ["The plasma frequency is 2.30 eV in the ab plane and 2.29 along c, with a root mean square of 2.30.", "The resistivity times λ is 24.4 × 10⁻¹⁶ Ω m² in the ab plane and 33.6 along c, with a harmonic mean of 26.8.", "The remaining notes are on the crystal's structure and ground state.", "The magnetic order is undecided, since the lowest states are too close to rank with confidence."]}, "run_times": {"this_property": ["r²SCAN single point with band energies, 10 runs (10 atoms, 486 k-points, spin-polarised): from 40 s (bands at 50 k-points) to 2.3 min (bands at 944 k-points) on 16 vCPUs, summing to 14 min.", "BoltzTraP2, band interpolation and Boltzmann transport, 5 runs (10 atoms, 10 bands): from 4 s (50 irreducible k-points) to 25 s (1,887 irreducible k-points) on 4 vCPUs (Intel Xeon), summing to 45 s.", "Together these used 3.9 vCPU-hours."]}}